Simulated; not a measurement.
{"formula": "Rb2CaPu3O12", "space_group": "C2", "property": "band gap", "method": {"name": "HSE06, without phonons or spin–orbit coupling", "program": "dft", "known_error": "We have no test on such magnets, and in our tests on four magnetic dioxides of actinides HSE06 missed the measured gap by 0.3 eV on average."}, "notes": ["Whether the gap is direct is judged in the zone of the magnetic cell, which is twice as large as the crystal's primitive cell and folds its bands.", "Spin–orbit coupling, which is left out, splits a partly filled f shell, and may change this gap markedly.", "The remaining notes are on the crystal's structure and ground state.", "A partly filled 5f shell has several states in r²SCAN, and a calculation can end in one that is up to 0.1 eV per atom above the lowest, with another gap and another ranking of the magnetic orders. An order of the 5f electrons can distort a crystal far more here than it really does: in our tests it strained a cubic one by 3.5%.", "r²SCAN puts the filled 5f levels of plutonium too high and the empty ones too low, so the real gap may be much wider than r²SCAN's, as it was by 1.5 to 2 eV in our tests of three dioxides.", "r²SCAN can choose the wrong magnetic order, or give one to a crystal that really has none."], "caution": "The crystal's structure or ground state is in some doubt; see the notes after the results.", "values": {"band_gap_eV": 2.65, "gap_type": "indirect, but nearly direct", "least_direct_gap_eV": 2.66, "band_gap_with_spin_orbit_eV": null}, "structure": {"cell": {"a": 12.863, "b": 8.036, "c": 7.528, "beta": 122.09}, "sites": [["Rb", "4c", 0.1124, 0, 0.3711], ["Ca", "2a", 0, 0.5443, 0], ["Pu", "2b", 0, 0.5485, 0.5], ["Pu", "4c", 0.2489, 0.799, 0.9984], ["O", "4c", 0.0827, 0.5506, 0.3634], ["O", "4c", 0.1167, 0.7532, 0.6936], ["O", "4c", 0.1213, 0.3508, 0.7001], ["O", "4c", 0.135, 0.7636, 0.0751], ["O", "4c", 0.1395, 0.3338, 0.082], ["O", "4c", 0.1949, 0.0489, 0.9394]], "relaxed_in": "r²SCAN", "starting_structure": "a calculated one from the Alexandria database"}, "ground_state": {"method": "r²SCAN", "program": "dft", "energy_above_hull_meV_per_atom": 56, "band_gap_eV": 1.01, "band_gap_with_spin_orbit_eV": 0.76, "magnetic_order": "antiferromagnetic"}, "notes_on_the_results": {"notes": ["HSE06 with spin–orbit coupling isn't set up here for magnets. The change that the coupling makes in r²SCAN would leave a gap of 2.40 eV, but what it does to this partly filled shell there needn't hold in HSE06.", "The remaining notes are on the crystal's structure and ground state.", "The crystal's relaxation began in space group R-3m with 18 atoms in the primitive cell, and didn't keep that symmetry.", "The ground state's moments on plutonium are the spins alone, without the orbital moments that spin–orbit coupling brings. The real moments on plutonium, and their order, may be quite different, or they may vanish.", "Against the structure on which the magnetic orders were first compared, the lowest one's relaxation strains the crystal by up to 1.1% and shifts atoms by up to 0.36 Å.", "The ground state's band edges weren't searched for again with spin–orbit coupling, so its gap with that may be too wide."]}, "run_times": {"this_property": ["HSE06 single point with band energies, 2 runs (36 atoms, 12 k-points, bands at 8 k-points, spin-polarised): 14 to 28 min each on 32 vCPUs (Intel Xeon).", "PBEsol+U single point, 2 runs (36 atoms, 4 k-points, spin-polarised): 37 to 98 s each on 4 vCPUs (Intel Xeon).", "PBEsol+U search for the lowest filling of the orbitals (36 atoms, 4 k-points, spin-polarised, light settings): 4.7 min on 4 vCPUs (Intel Xeon).", "Together these used 22 vCPU-hours."]}}